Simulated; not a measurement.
{"material": "amorphous SiO₂/largely crystalline HfO₂ with an oxide layer of 75% Ti and 25% Mo", "family": "dipole layers between amorphous silica and largely crystalline hafnia", "design": {"dopant": "Ti", "codopant": "Mo", "share": 25}, "added_cations_1e14_per_cm2": {"Mo": 1.81, "Ti": 5.44}, "method": "Learned potentials made this structure. NEP89 quenched the two films, and PET-MAD relaxed them, and then, with every mass set to 25 u, melted the middle of the stack at 5000 K, held it at 3200 K for 4.5 ps, cooled it to 1400 K in 9 ps and then to 100 K, and relaxed it. r²SCAN at 500 eV (PAW, Γ point, dipole correction) then relaxed it for up to 12 steps, towards 0.12 eV/Å. Atoms tagged 0 stayed where the potentials put them, and those tagged 2 moved as one body. The undoped stacks' and crystalline oxides' values were calculated beforehand in the DFT code, with the same PAW files. A threshold shift is the vacuum step of a blank, which is the same stack with a layer of HfO₂, less this stack's.", "check_against_measurements": "This method missed its check: for six elements, differences between mean shifts were 0.32 V off, where 0.25 was allowed and predicting no change gives 0.44. That supports a large change's direction, and not its size. The other quantities are unchecked. No measured shift was compared for Mo. Measured with Ti alone, in other stacks: about +0.25 V for 1 nm of its oxide (Maeng et al., Applied Physics Letters 96, 082905, 2010).", "limits": "There is no silicon channel, gate metal or fixed charge, and the layer was put at the interface by hand. The potentials have no explicit long-range electrostatics. PET-MAD's energies favour large dipoles more than r²SCAN's do, so it probably exaggerates differences between layers. The slab's free faces can set its gap. The melt's height is fixed by an assumed volume for each oxide, which the added thickness mostly repeats.", "note": "This is one small glass. Its step scatters from glass to glass by 0.6 to 1.2 V, depending on the layer, so only the mean of many is a prediction. A state's shares are as the DFT code divides it among the atoms, and another division would give other shares.", "zero_of_the_shifts": "The blank only adds HfO₂ to HfO₂, which should shift nothing, yet its vacuum step lies 0.26 ± 0.05 V from that of the stack with no layer, for an unknown cause. So the zero of these shifts is unsure by about that much, and those from the blank were mostly more negative than the measured ones. This layer's mean shift is negative from the blank and positive from the stack with no layer, so the calculation doesn't show which way it moves a threshold.", "threshold_shift_of_all_cells_V": {"mean": -0.128, "standard_error": 0.061, "cells": 125, "mean_from_the_stack_with_no_layer": 0.131}, "r2SCAN": {"vacuum_step_hafnia_less_silica_eV": -1.279, "slab_gap_eV": 2.529, "highest_filled_state_shares": {"O": 0.96, "Si": 0.0, "Hf": 0.04, "Ti": 0.0, "Mo": 0.0}, "lowest_empty_state_shares": {"O": 0.35, "Si": 0.0, "Hf": 0.02, "Ti": 0.14, "Mo": 0.49}, "threshold_shift_V": -0.361, "largest_force_left_eV_per_angstrom": 0.212, "dopants": {"Mo": {"effective_coordination_number": 4.12, "oxygen_bond_angstrom": 1.805, "share_of_its_oxygens_on_Si": 0.0, "share_of_its_oxygens_on_Hf": 0.56}, "Ti": {"effective_coordination_number": 4.14, "oxygen_bond_angstrom": 1.858, "share_of_its_oxygens_on_Si": 0.38, "share_of_its_oxygens_on_Hf": 0.38}}, "Si_O_Si_bridges": 43, "oxygens_on_one_Si": 10, "O_O_bonds": 0}, "HSE06_on_that_structure": {"vacuum_step_hafnia_less_silica_eV": -1.397, "slab_gap_eV": 3.594}, "structure_from_the_learned_potentials": {"cell_angstrom": [10.5, 10.5, 29.0], "elements": "O O Si O Si O Si O O O O Si O Si O O Si O O O O O O Si O O O O Si O O O Si Si Si O O Si O O Si O Si O O Si Si O O Si O Si Si O Si Si O O O O O O O O O O O Si O O Si Si O O Hf Hf O O O Hf Hf O O O O Hf Hf O Hf O Hf Hf O O O O O O O Hf Hf O O O O O O O O O Hf Hf O O O Hf Hf O O Hf O Hf O O O O Hf O Hf Hf O Hf Hf O O O O O Hf O Hf O O O Ti O Mo Ti O Ti O Ti O O Mo O O O O O O Ti O O Ti O O O O O", "tags": "00001100111011010101000000110000100001011011001110101111010001100100101011122122111212212221211121221111211112211212122221222111222112221212122111111111111111111111111111", "positions_angstrom": [[2.664, 7.051, 7.305], [5.564, 3.476, 7.776], [6.219, 0.589, 6.806], [2.446, 10.055, 8.716], [4.229, 4.12, 11.554], [9.25, 5.41, 13.94], [6.163, 3.412, 6.275], [1.375, 8.033, 5.272], [7.406, 1.979, 13.224], [6.648, 6.764, 9.93], [9.623, 8.515, 11.527], [8.824, 4.387, 7.094], [9.691, 7.693, 15.558], [7.622, 1.488, 11.728], [7.292, 1.156, 7.918], [0.324, 6.233, 11.869], [5.41, 6.345, 5.782], [4.05, 7.101, 9.648], [6.736, 7.254, 5.473], [0.298, 10.316, 10.035], [0.376, 8.959, 7.523], [8.032, 5.595, 7.773], [9.531, 3.603, 8.334], [0.558, 3.048, 8.356], [3.46, 4.846, 8.354], [6.916, 9.828, 6.071], [4.674, 3.239, 12.834], [8.267, 2.168, 10.338], [0.179, 8.973, 5.925], [4.008, 6.889, 5.088], [3.392, 2.081, 8.376], [5.607, 4.732, 5.458], [0.082, 5.152, 13.075], [7.649, 8.38, 6.264], [3.836, 6.4, 8.232], [9.908, 4.815, 5.953], [5.872, 1.86, 5.809], [9.443, 9.962, 10.855], [5.21, 6.528, 7.381], [1.064, 7.884, 9.831], [1.407, 3.137, 11.431], [7.77, 8.082, 7.874], [5.241, 6.914, 10.747], [9.243, 6.686, 9.729], [9.162, 8.438, 5.626], [3.307, 0.58, 7.754], [7.883, 6.793, 8.858], [0.148, 3.69, 12.309], [4.033, 8.533, 15.151], [0.934, 4.253, 5.847], [2.613, 4.224, 11.554], [4.21, 3.451, 8.64], [7.502, 0.945, 9.495], [6.425, 0.808, 10.784], [1.05, 9.292, 8.982], [10.175, 3.252, 16.521], [0.987, 2.714, 5.226], [4.684, 3.394, 10.185], [1.383, 4.032, 7.377], [1.86, 5.415, 5.214], [4.829, 0.07, 7.502], [1.061, 2.996, 9.863], [8.326, 10.051, 9.681], [2.594, 0.757, 6.299], [7.766, 3.491, 6.294], [9.542, 2.976, 17.952], [0.278, 0.039, 5.418], [2.464, 6.873, 5.685], [5.11, 8.148, 11.775], [0.528, 1.597, 7.607], [10.348, 7.276, 10.75], [1.073, 1.298, 6.078], [2.818, 9.41, 18.717], [1.738, 9.802, 15.898], [9.118, 5.138, 19.737], [2.52, 8.73, 23.491], [1.049, 8.733, 22.098], [5.87, 2.58, 18.009], [9.02, 8.741, 21.891], [2.521, 1.728, 23.491], [8.319, 9.114, 19.84], [10.366, 10.04, 20.19], [1.29, 2.924, 16.283], [1.374, 10.481, 23.912], [2.756, 7.039, 19.649], [2.52, 5.226, 23.489], [10.437, 3.479, 22.376], [6.295, 8.615, 14.202], [7.774, 5.231, 23.475], [3.818, 6.978, 23.861], [5.183, 6.98, 22.386], [3.815, 5.297, 19.742], [3.817, 10.479, 23.866], [0.276, 0.686, 14.013], [4.947, 0.258, 20.189], [5.629, 2.346, 15.494], [9.02, 1.73, 21.893], [1.613, 1.416, 19.726], [1.052, 5.228, 22.092], [5.181, 10.48, 22.388], [2.741, 8.29, 16.872], [10.324, 3.515, 20.289], [6.466, 8.831, 19.063], [10.481, 6.888, 20.245], [3.766, 8.734, 21.905], [3.82, 4.195, 16.029], [7.647, 3.796, 19.958], [8.977, 8.953, 18.061], [8.111, 0.744, 19.565], [6.296, 8.731, 22.092], [5.184, 3.479, 22.385], [3.409, 1.951, 19.556], [2.79, 3.803, 19.069], [6.298, 1.728, 22.099], [5.047, 0.27, 13.239], [10.439, 6.98, 22.374], [1.164, 8.372, 19.615], [9.071, 6.983, 23.844], [6.628, 10.478, 23.91], [7.773, 8.731, 23.477], [9.024, 5.232, 21.89], [4.494, 8.789, 19.621], [1.373, 3.48, 23.912], [9.069, 10.483, 23.854], [3.77, 1.727, 21.905], [0.336, 0.731, 17.473], [10.08, 9.393, 16.516], [7.933, 6.957, 20.008], [7.775, 1.729, 23.481], [10.435, 10.483, 22.378], [3.818, 3.476, 23.861], [6.637, 6.77, 18.512], [10.194, 1.616, 19.358], [6.298, 5.231, 22.091], [6.629, 3.484, 23.906], [1.376, 6.977, 23.907], [4.682, 7.95, 17.576], [9.068, 3.482, 23.846], [8.76, 6.061, 15.818], [3.77, 5.226, 21.905], [6.702, 2.166, 19.796], [1.052, 1.731, 22.096], [6.63, 6.982, 23.905], [6.091, 10.19, 16.471], [4.493, 9.058, 13.23], [2.37, 6.379, 16.423], [5.832, 8.634, 15.903], [1.933, 0.546, 13.388], [9.299, 2.666, 15.302], [4.766, 1.878, 14.002], [5.222, 6.899, 20.234], [1.966, 1.108, 16.536], [1.92, 1.702, 11.99], [10.427, 4.892, 16.358], [5.456, 3.795, 16.678], [1.411, 5.133, 14.079], [3.008, 1.44, 14.656], [6.742, 4.715, 15.959], [8.672, 10.444, 15.397], [0.862, 8.13, 17.706], [5.25, 5.199, 18.195], [8.993, 1.199, 14.247], [7.045, 7.346, 16.508], [4.936, 5.571, 11.614], [1.906, 4.835, 15.771], [4.973, 3.318, 20.341], [2.717, 9.455, 12.938], [8.37, 5.686, 17.889], [3.328, 1.342, 17.573], [8.905, 0.426, 12.087]]}, "structure_after_r2SCAN": {"cell_angstrom": [10.5, 10.5, 29.0], "elements": "O O Si O Si O Si O O O O Si O Si O O Si O O O O O O Si O O O O Si O O O Si Si Si O O Si O O Si O Si O O Si Si O O Si O Si Si O Si Si O O O O O O O O O O O Si O O Si Si O O Hf Hf O O O Hf Hf O O O O Hf Hf O Hf O Hf Hf O O O O O O O Hf Hf O O O O O O O O O Hf Hf O O O Hf Hf O O Hf O Hf O O O O Hf O Hf Hf O Hf Hf O O O O O Hf O Hf O O O Ti O Mo Ti O Ti O Ti O O Mo O O O O O O Ti O O Ti O O O O O", "tags": "00001100111011010101000000110000100001011011001110101111010001100100101011122122111212212221211121221111211112211212122221222111222112221212122111111111111111111111111111", "positions_angstrom": [[2.664, 7.051, 7.305], [5.564, 3.476, 7.776], [6.219, 0.589, 6.806], [2.446, 10.055, 8.716], [4.271, 4.236, 11.494], [9.505, 5.642, 13.8], [6.163, 3.412, 6.275], [1.375, 8.033, 5.272], [7.784, 2.312, 13.075], [6.685, 6.756, 9.902], [9.686, 8.481, 11.515], [8.824, 4.387, 7.094], [10.074, 8.127, 15.225], [7.853, 1.621, 11.655], [7.292, 1.156, 7.918], [0.516, 6.217, 11.688], [5.41, 6.345, 5.782], [4.066, 7.167, 9.608], [6.736, 7.254, 5.473], [0.259, 10.318, 9.984], [0.376, 8.959, 7.523], [8.032, 5.595, 7.773], [9.531, 3.603, 8.334], [0.558, 3.048, 8.356], [3.46, 4.846, 8.354], [6.916, 9.828, 6.071], [4.78, 3.451, 12.796], [8.544, 2.092, 10.215], [0.179, 8.973, 5.925], [4.008, 6.889, 5.088], [3.392, 2.081, 8.376], [5.607, 4.732, 5.458], [0.3, 5.23, 12.956], [7.649, 8.38, 6.264], [3.836, 6.4, 8.232], [9.908, 4.815, 5.953], [5.872, 1.86, 5.809], [9.455, 9.927, 10.862], [5.21, 6.528, 7.381], [1.123, 7.912, 9.783], [1.475, 3.122, 11.417], [7.77, 8.082, 7.874], [5.281, 7.01, 10.679], [9.29, 6.708, 9.679], [9.162, 8.438, 5.626], [3.307, 0.58, 7.754], [7.913, 6.797, 8.843], [0.236, 3.727, 12.29], [4.465, 8.73, 14.831], [0.934, 4.253, 5.847], [2.659, 4.234, 11.472], [4.21, 3.451, 8.64], [7.591, 0.943, 9.477], [6.554, 1.025, 10.795], [1.05, 9.313, 8.96], [10.558, 3.618, 16.282], [0.987, 2.714, 5.226], [4.742, 3.452, 10.167], [1.383, 4.032, 7.377], [1.86, 5.415, 5.214], [4.829, 0.07, 7.502], [1.09, 2.948, 9.858], [8.272, 9.983, 9.739], [2.594, 0.757, 6.299], [7.766, 3.491, 6.294], [9.778, 3.304, 17.631], [0.278, 0.039, 5.418], [2.464, 6.873, 5.685], [5.263, 8.324, 11.606], [0.528, 1.597, 7.607], [10.417, 7.285, 10.678], [1.073, 1.298, 6.078], [3.219, 10.008, 18.288], [2.29, 10.263, 15.611], [9.56, 5.736, 19.426], [3.006, 9.332, 23.129], [1.536, 9.336, 21.736], [6.489, 3.25, 17.651], [9.507, 9.344, 21.528], [3.008, 2.331, 23.128], [8.738, 9.666, 19.507], [10.835, 10.655, 19.878], [1.697, 3.323, 16.269], [1.861, 11.084, 23.55], [3.171, 7.663, 19.168], [3.007, 5.829, 23.126], [10.924, 4.082, 22.013], [6.66, 9.166, 13.838], [8.261, 5.834, 23.113], [4.305, 7.581, 23.499], [5.67, 7.583, 22.023], [4.239, 5.918, 19.374], [4.304, 11.082, 23.504], [0.412, 0.502, 14.107], [5.386, 0.851, 19.837], [6.094, 2.872, 15.201], [9.507, 2.333, 21.531], [2.044, 2.008, 19.219], [1.539, 5.831, 21.73], [5.668, 11.083, 22.026], [3.192, 8.651, 16.563], [10.8, 4.118, 19.908], [6.901, 9.413, 18.695], [10.924, 7.483, 19.884], [4.253, 9.337, 21.543], [4.198, 4.618, 15.756], [8.131, 4.362, 19.725], [9.535, 9.434, 17.807], [8.51, 1.256, 19.3], [6.782, 9.334, 21.73], [5.671, 4.082, 22.023], [3.857, 2.576, 19.289], [3.201, 4.412, 18.8], [6.785, 2.331, 21.736], [5.118, 0.642, 13.127], [10.926, 7.583, 22.012], [1.515, 8.986, 19.162], [9.558, 7.586, 23.481], [7.114, 11.081, 23.548], [8.26, 9.334, 23.115], [9.51, 5.835, 21.528], [4.922, 9.412, 19.236], [1.86, 4.083, 23.55], [9.556, 11.086, 23.491], [4.257, 2.33, 21.542], [0.711, 1.092, 17.212], [10.508, 9.862, 16.097], [8.333, 7.516, 19.692], [8.262, 2.332, 23.119], [10.922, 11.086, 22.016], [4.305, 4.078, 23.499], [7.034, 7.335, 18.19], [10.573, 2.162, 19.093], [6.785, 5.834, 21.729], [7.115, 4.086, 23.544], [1.863, 7.58, 23.544], [5.13, 8.466, 17.256], [9.555, 4.085, 23.484], [9.129, 6.501, 15.57], [4.256, 5.829, 21.543], [7.174, 2.764, 19.445], [1.538, 2.334, 21.734], [7.116, 7.585, 23.543], [6.154, 10.751, 16.065], [4.728, 9.365, 13.003], [2.74, 6.761, 16.109], [6.245, 9.149, 15.544], [2.149, 0.621, 13.564], [9.852, 2.958, 14.997], [4.9, 2.184, 14.024], [5.634, 7.522, 19.886], [2.449, 1.532, 16.584], [1.944, 1.727, 12.102], [10.778, 5.26, 16.146], [5.902, 4.336, 16.31], [1.677, 5.274, 13.885], [3.166, 1.874, 14.649], [7.109, 5.349, 15.558], [8.764, 10.874, 15.382], [1.292, 8.592, 17.279], [5.646, 5.786, 17.844], [9.241, 1.462, 14.135], [7.504, 7.956, 16.211], [4.916, 5.71, 11.575], [2.279, 5.174, 15.569], [5.45, 3.916, 19.977], [2.917, 9.629, 12.878], [8.73, 6.182, 17.599], [3.983, 1.988, 17.348], [8.995, 0.433, 12.087]]}, "run_times": ["melt and quench of 2 cells with the learned potential PET-MAD, 64 runs (170 atoms): 2,052 to 5,872 s each on 4 vCPUs (AMD EPYC, Intel Xeon).", "r²SCAN relaxation, 127 runs (170 atoms): 117 to 719 s each on 16 vCPUs (AMD EPYC, Intel Xeon).", "HSE06 single point, 4 runs (170 atoms): 478 to 1,026 s each on 16 vCPUs (AMD EPYC, Intel Xeon)."]}